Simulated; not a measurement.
{"formula": "Sr2GeAsN", "space_group": "P2_1/m", "property": "elastic stiffness", "method": {"name": "r²SCAN, from the stresses under strains of about 1% with the atoms relaxed, at 0 K", "program": "dft", "known_error": "In our tests of r²SCAN on semiconductors and insulators without moments, the bulk modulus was typically 6% from the measured one (167 crystals), and the shear modulus 4%, mostly too high (57)."}, "notes": ["The constants are the independent ones, in Voigt's notation, with x along a and y in the plane of a and b.", "The first three moduli are a polycrystal's, as Hill's means of Reuss's and Voigt's bounds, and they give the sound speeds and the Debye temperature. The hydrostatic bulk modulus is a single crystal's, in the limit of zero pressure. The minimum conductivity is Cahill's estimate of what vibrations alone would carry in the same solid fully disordered, at high temperature, and isn't the crystal's.", "An elastically stable crystal can still have unstable vibrations."], "caution": "The crystal's structure or ground state is in some doubt; see the notes after the results.", "structure": {"cell": {"a": 6.711, "b": 3.978, "c": 9.314, "beta": 108.4}, "sites": [["Sr", "2e", 0.2015, 0.25, 0.4502], ["Sr", "2e", 0.2108, 0.25, 0.8746], ["Ge", "2e", 0.5447, 0.25, 0.3108], ["As", "2e", 0.6827, 0.25, 0.8346], ["N", "2e", 0.823, 0.25, 0.3155]], "relaxed_in": "r²SCAN", "starting_structure": "a calculated one from the Alexandria database"}, "values": {"bulk_modulus_GPa": 51.0, "shear_modulus_GPa": 27.2, "young_modulus_GPa": 69.2, "poisson_ratio": 0.27, "elastically_stable": true, "elastic_constants_GPa": {"C11": 114, "C12": 22.0, "C13": 32.6, "C22": 89.7, "C23": 32.0, "C33": 84.5, "C44": 34.7, "C55": 25.8, "C66": 17.7, "C15": -9.4, "C25": 2.4, "C35": 8.2, "C46": 5.7}, "density_g_per_cm3": 4.74, "hydrostatic_bulk_modulus_GPa": 50.8, "bulk_modulus_bounds_GPa": [50.8, 51.3], "shear_modulus_bounds_GPa": [25.2, 29.1], "universal_anisotropy_index": 0.77, "bulk_over_shear_modulus": 1.88, "young_moduli_along_x_y_z_GPa": [94.1, 76.7, 63.7], "linear_compressibilities_along_x_y_z_per_TPa": [5.22, 7.35, 7.14], "longitudinal_sound_speed_km_per_s": 4.29, "transverse_sound_speed_km_per_s": 2.39, "mean_sound_speed_km_per_s": 2.67, "debye_temperature_K": 277, "minimum_lattice_thermal_conductivity_W_per_m_K": 0.61}, "ground_state": {"method": "r²SCAN", "program": "dft", "energy_above_hull_meV_per_atom": 103, "magnetic_order": "none"}, "notes_on_the_results": {"notes": ["The remaining notes are on the crystal's structure and ground state.", "In r²SCAN, a gap as narrow as this crystal's is often half the real one, or less."]}, "run_times": {"this_property": ["r²SCAN relaxation in a fixed cell for the elastic constants, 8 runs (10 atoms, 945 k-points): from 92 s to 6.4 min (both of those: 8 steps) on 16 vCPUs (AMD EPYC), summing to 27 min."]}}